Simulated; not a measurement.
{"material": "amorphous SiO₂/largely crystalline HfO₂ with an oxide layer of 50% Mo and 50% Y", "family": "dipole layers between amorphous silica and largely crystalline hafnia", "design": {"dopant": "Y", "codopant": "Mo", "share": 50}, "added_cations_1e14_per_cm2": {"Mo": 3.63, "Y": 3.63}, "method": "Learned potentials made this structure. NEP89 quenched the two films, and PET-MAD relaxed them, and then, with every mass set to 25 u, melted the middle of the stack at 5000 K, held it at 3200 K for 4.5 ps, cooled it to 1400 K in 9 ps and then to 100 K, and relaxed it. r²SCAN at 500 eV (PAW, Γ point, dipole correction) then relaxed it for up to 12 steps, towards 0.12 eV/Å. Atoms tagged 0 stayed where the potentials put them, and those tagged 2 moved as one body. The undoped stacks' and crystalline oxides' values were calculated beforehand in the DFT code, with the same PAW files. A threshold shift is the vacuum step of a blank, which is the same stack with a layer of HfO₂, less this stack's.", "check_against_measurements": "This method missed its check: for six elements, differences between mean shifts were 0.32 V off, where 0.25 was allowed and predicting no change gives 0.44. That supports a large change's direction, and not its size. The other quantities are unchecked. No measured shift was compared for Mo. Measured with Y alone, in other stacks: −0.14 V for 0.1 nm of its oxide, and −0.22 V for 0.7 nm (Zheng et al., IEEE Transactions on Electron Devices, 2022).", "limits": "There is no silicon channel, gate metal or fixed charge, and the layer was put at the interface by hand. The potentials have no explicit long-range electrostatics. PET-MAD's energies favour large dipoles more than r²SCAN's do, so it probably exaggerates differences between layers. The slab's free faces can set its gap. The melt's height is fixed by an assumed volume for each oxide, which the added thickness mostly repeats.", "note": "This is one small glass. Its step scatters from glass to glass by 0.6 to 1.2 V, depending on the layer, so only the mean of many is a prediction. A state's shares are as the DFT code divides it among the atoms, and another division would give other shares.", "zero_of_the_shifts": "The blank only adds HfO₂ to HfO₂, which should shift nothing, yet its vacuum step lies 0.26 ± 0.05 V from that of the stack with no layer, for an unknown cause. So the zero of these shifts is unsure by about that much, and those from the blank were mostly more negative than the measured ones. This layer's mean shift is negative from the blank and positive from the stack with no layer, so the calculation doesn't show which way it moves a threshold.", "threshold_shift_of_all_cells_V": {"mean": -0.226, "standard_error": 0.074, "cells": 128, "mean_from_the_stack_with_no_layer": 0.039}, "r2SCAN": {"vacuum_step_hafnia_less_silica_eV": -1.747, "slab_gap_eV": 2.581, "highest_filled_state_shares": {"O": 0.95, "Si": 0.0, "Hf": 0.05, "Mo": 0.0, "Y": 0.0}, "lowest_empty_state_shares": {"O": 0.38, "Si": 0.0, "Hf": 0.06, "Mo": 0.56, "Y": 0.0}, "threshold_shift_V": 0.748, "largest_force_left_eV_per_angstrom": 0.382, "dopants": {"Mo": {"effective_coordination_number": 4.33, "oxygen_bond_angstrom": 1.812, "share_of_its_oxygens_on_Si": 0.05, "share_of_its_oxygens_on_Hf": 0.75}, "Y": {"effective_coordination_number": 5.14, "oxygen_bond_angstrom": 2.27, "share_of_its_oxygens_on_Si": 0.53, "share_of_its_oxygens_on_Hf": 0.29}}, "Si_O_Si_bridges": 44, "oxygens_on_one_Si": 8, "O_O_bonds": 0}, "structure_from_the_learned_potentials": {"cell_angstrom": [10.5, 10.5, 30.0], "elements": "O O Si Si Si Si O Si O O O Si O O O O O O O O Si Si Si Si O O O O O O O Si O O O O O O Si O Si O O O Si Si Si Si O O Si Si Si O O O Si O O O O O O Si Si Si O O O O O O Hf O O O Hf O Hf O O Hf Hf O Hf O O O O Hf O Hf Hf O O O O O O O O O O O O O O O O Hf O O Hf Hf O Hf O O O O Hf Hf Hf O Hf Hf Hf Hf O O O O O O Hf O O O O Hf Hf O O Hf O O Mo O O O Y O O O O O O O Mo O Y O Y Mo Y O O O Mo O", "tags": "01000011111001110101001001000010001001101101101111101111101100010011000011211122222122212221112211222121211111121222211212121221121122211211212111111111111111111111111111", "positions_angstrom": [[1.488, 1.186, 6.958], [3.547, 1.559, 9.771], [5.208, 3.607, 6.302], [2.001, 6.512, 8.523], [0.108, 1.765, 7.652], [2.524, 10.424, 6.732], [1.479, 2.834, 11.021], [6.312, 2.695, 14.195], [7.009, 1.315, 10.657], [3.086, 1.166, 12.329], [6.944, 2.915, 12.675], [10.142, 4.735, 7.952], [2.964, 9.984, 8.251], [9.498, 9.491, 10.66], [4.479, 9.628, 10.33], [7.184, 1.884, 15.331], [0.076, 7.246, 5.158], [0.049, 0.938, 11.892], [6.92, 10.474, 6.17], [5.592, 0.008, 12.59], [5.449, 0.636, 6.504], [6.545, 5.991, 6.443], [4.021, 5.042, 11.447], [3.738, 6.014, 6.167], [5.057, 3.62, 7.918], [6.65, 3.814, 10.024], [7.717, 6.801, 5.687], [5.443, 2.107, 5.825], [2.614, 6.814, 5.334], [1.752, 9.341, 5.8], [2.208, 7.234, 9.925], [5.653, 4.68, 8.981], [9.348, 0.839, 7.143], [1.266, 7.563, 7.526], [6.991, 9.104, 10.803], [9.539, 5.99, 7.132], [3.376, 6.123, 7.752], [2.254, 7.868, 12.391], [9.142, 5.967, 10.492], [9.103, 8.836, 6.273], [4.215, 0.636, 13.334], [0.069, 1.671, 9.255], [10.342, 3.314, 7.172], [4.89, 1.843, 14.171], [7.434, 2.86, 11.091], [9.23, 7.217, 6.087], [3.011, 2.261, 11.127], [6.88, 0.025, 11.594], [4.047, 3.427, 11.615], [9.287, 4.778, 9.35], [0.016, 2.138, 10.808], [4.172, 0.146, 9.129], [1.644, 6.746, 11.38], [8.038, 5.648, 11.586], [8.638, 7.266, 9.628], [2.457, 5.381, 11.677], [9.688, 10.11, 12.158], [7.96, 9.428, 8.367], [0.861, 10.435, 16.049], [9.077, 2.878, 11.087], [6.523, 4.466, 5.876], [3.907, 4.44, 5.739], [3.986, 0.092, 5.984], [8.286, 8.806, 9.813], [1.427, 7.761, 5.91], [8.323, 10.082, 6.941], [4.933, 6.038, 12.337], [4.524, 5.33, 9.919], [5.176, 6.732, 5.976], [1.083, 5.178, 8.563], [6.45, 5.825, 8.094], [5.37, 0.556, 8.124], [3.962, 7.14, 20.814], [0.405, 5.708, 19.318], [7.49, 4.247, 23.02], [7.173, 6.0, 16.242], [7.357, 6.862, 20.601], [5.835, 2.921, 20.826], [7.491, 8.028, 24.398], [0.495, 6.782, 22.817], [3.99, 4.253, 23.029], [5.741, 5.364, 23.303], [3.988, 8.031, 24.404], [9.082, 5.522, 21.195], [5.741, 0.12, 23.311], [0.49, 4.252, 23.029], [9.24, 1.482, 24.791], [2.304, 0.958, 21.033], [2.239, 1.487, 24.799], [3.99, 2.783, 24.422], [5.74, 1.484, 24.789], [0.581, 7.07, 20.806], [8.659, 7.13, 17.346], [2.362, 4.788, 17.55], [2.24, 9.179, 24.835], [2.24, 3.932, 24.842], [7.903, 2.904, 18.676], [0.709, 3.253, 19.442], [9.237, 3.928, 24.84], [0.493, 9.506, 23.019], [3.983, 1.534, 22.836], [5.697, 5.846, 21.178], [2.239, 6.737, 24.782], [5.225, 5.767, 18.027], [7.489, 1.53, 22.834], [7.973, 5.823, 18.966], [9.204, 2.853, 20.932], [3.306, 3.411, 19.771], [3.63, 9.76, 13.954], [5.813, 9.587, 18.698], [9.256, 8.077, 20.835], [3.978, 6.782, 22.818], [9.089, 9.593, 19.538], [0.492, 8.029, 24.404], [5.742, 9.175, 24.83], [2.24, 0.125, 23.316], [7.49, 9.502, 23.012], [2.173, 5.51, 21.179], [4.291, 5.952, 15.661], [3.989, 9.506, 23.019], [4.315, 1.678, 20.617], [0.49, 2.782, 24.423], [3.464, 6.935, 17.257], [9.242, 6.732, 24.771], [7.434, 1.818, 20.715], [9.24, 5.363, 23.303], [2.24, 5.369, 23.308], [0.443, 1.566, 20.66], [7.581, 8.332, 18.777], [5.743, 3.929, 24.841], [1.094, 6.561, 14.67], [9.31, 0.32, 21.182], [5.738, 6.735, 24.769], [0.492, 1.534, 22.836], [7.49, 2.78, 24.419], [0.714, 3.734, 15.036], [5.764, 0.347, 21.187], [9.239, 9.173, 24.829], [10.249, 8.401, 18.265], [9.271, 4.326, 19.532], [9.242, 0.119, 23.312], [0.175, 0.306, 18.981], [7.489, 6.776, 22.815], [6.701, 1.762, 17.446], [4.6, 8.433, 17.644], [8.589, 8.332, 15.857], [1.184, 9.694, 17.573], [5.516, 3.332, 17.0], [10.279, 9.244, 13.335], [0.065, 6.404, 11.236], [1.559, 8.718, 14.329], [2.632, 10.302, 18.194], [6.342, 8.068, 13.642], [5.551, 8.24, 20.306], [5.112, 1.079, 18.74], [1.928, 8.14, 16.712], [3.092, 6.404, 19.151], [6.532, 10.291, 16.862], [5.659, 5.069, 16.49], [9.887, 5.573, 16.89], [6.979, 5.981, 13.394], [2.183, 8.195, 20.848], [7.274, 9.608, 14.837], [10.476, 5.252, 15.155], [4.567, 8.346, 12.144], [7.568, 0.409, 19.165], [6.061, 4.242, 14.612], [8.13, 0.0, 12.694], [2.113, 4.605, 19.261], [9.022, 5.3, 14.178]]}, "structure_after_r2SCAN": {"cell_angstrom": [10.5, 10.5, 30.0], "elements": "O O Si Si Si Si O Si O O O Si O O O O O O O O Si Si Si Si O O O O O O O Si O O O O O O Si O Si O O O Si Si Si Si O O Si Si Si O O O Si O O O O O O Si Si Si O O O O O O Hf O O O Hf O Hf O O Hf Hf O Hf O O O O Hf O Hf Hf O O O O O O O O O O O O O O O O Hf O O Hf Hf O Hf O O O O Hf Hf Hf O Hf Hf Hf Hf O O O O O O Hf O O O O Hf Hf O O Hf O O Mo O O O Y O O O O O O O Mo O Y O Y Mo Y O O O Mo O", "tags": "01000011111001110101001001000010001001101101101111101111101100010011000011211122222122212221112211222121211111121222211212121221121122211211212111111111111111111111111111", "positions_angstrom": [[1.488, 1.186, 6.958], [3.551, 1.566, 9.755], [5.208, 3.607, 6.302], [2.001, 6.512, 8.523], [0.108, 1.765, 7.652], [2.524, 10.424, 6.732], [1.468, 2.847, 11.003], [6.303, 2.638, 14.031], [6.985, 1.256, 10.479], [3.053, 1.156, 12.277], [6.917, 2.767, 12.526], [10.142, 4.735, 7.952], [2.964, 9.984, 8.251], [9.525, 9.437, 10.608], [4.514, 9.647, 10.334], [7.158, 1.782, 15.133], [0.076, 7.246, 5.158], [0.084, 0.898, 11.857], [6.92, 10.474, 6.17], [5.591, 0.036, 12.532], [5.449, 0.636, 6.504], [6.545, 5.991, 6.443], [4.007, 5.042, 11.447], [3.738, 6.014, 6.167], [5.057, 3.62, 7.918], [6.664, 3.794, 9.97], [7.717, 6.801, 5.687], [5.443, 2.107, 5.825], [2.614, 6.814, 5.334], [1.752, 9.341, 5.8], [2.22, 7.231, 9.929], [5.653, 4.68, 8.981], [9.348, 0.839, 7.143], [1.266, 7.563, 7.526], [6.993, 9.045, 10.748], [9.539, 5.99, 7.132], [3.376, 6.123, 7.752], [2.166, 7.865, 12.4], [9.134, 5.943, 10.452], [9.103, 8.836, 6.273], [4.193, 0.634, 13.269], [0.098, 1.628, 9.246], [10.342, 3.314, 7.172], [4.832, 1.872, 14.088], [7.432, 2.778, 10.968], [9.23, 7.217, 6.087], [2.998, 2.27, 11.097], [6.824, -0.002, 11.459], [4.034, 3.427, 11.609], [9.287, 4.739, 9.339], [0.029, 2.11, 10.784], [4.172, 0.146, 9.129], [1.616, 6.739, 11.364], [8.009, 5.628, 11.518], [8.657, 7.231, 9.566], [2.444, 5.386, 11.682], [9.669, 10.101, 12.081], [7.96, 9.428, 8.367], [0.813, 10.453, 15.96], [9.069, 2.808, 11.03], [6.523, 4.466, 5.876], [3.907, 4.44, 5.739], [3.986, 0.092, 5.984], [8.299, 8.762, 9.776], [1.427, 7.761, 5.91], [8.323, 10.082, 6.941], [4.91, 6.046, 12.336], [4.533, 5.327, 9.93], [5.176, 6.732, 5.976], [1.083, 5.178, 8.563], [6.45, 5.825, 8.094], [5.37, 0.556, 8.124], [3.478, 7.136, 20.377], [-0.015, 5.644, 18.961], [7.016, 4.275, 22.605], [6.865, 6.151, 15.867], [6.879, 6.864, 20.174], [5.331, 2.856, 20.249], [7.016, 8.056, 23.984], [0.021, 6.809, 22.402], [3.516, 4.28, 22.614], [5.267, 5.391, 22.888], [3.514, 8.058, 23.989], [8.667, 5.57, 20.791], [5.266, 0.147, 22.896], [0.016, 4.28, 22.614], [8.766, 1.51, 24.376], [1.821, 0.921, 20.652], [1.765, 1.514, 24.384], [3.516, 2.81, 24.008], [5.266, 1.512, 24.374], [0.014, 7.111, 20.343], [8.302, 7.036, 17.022], [1.903, 4.714, 17.173], [1.766, 9.207, 24.42], [1.766, 3.959, 24.427], [7.551, 2.858, 18.302], [0.265, 3.223, 19.104], [8.762, 3.955, 24.426], [0.019, 9.534, 22.604], [3.508, 1.561, 22.421], [5.231, 5.868, 20.769], [1.764, 6.764, 24.367], [4.897, 5.743, 17.679], [7.014, 1.557, 22.419], [7.557, 5.769, 18.597], [8.725, 2.865, 20.609], [2.827, 3.339, 19.392], [3.591, 9.762, 13.878], [5.27, 9.404, 18.046], [8.661, 8.116, 20.52], [3.504, 6.81, 22.403], [8.602, 9.581, 19.169], [0.018, 8.057, 23.989], [5.268, 9.203, 24.416], [1.766, 0.153, 22.902], [7.016, 9.53, 22.598], [1.772, 5.483, 20.74], [4.032, 5.619, 15.262], [3.514, 9.534, 22.604], [3.849, 1.552, 20.113], [0.016, 2.81, 24.008], [2.962, 6.669, 16.718], [8.767, 6.76, 24.356], [6.959, 1.797, 20.325], [8.766, 5.39, 22.888], [1.766, 5.397, 22.893], [-0.024, 1.571, 20.293], [7.146, 8.276, 18.342], [5.269, 3.956, 24.426], [1.428, 6.48, 14.86], [8.816, 0.332, 20.774], [5.264, 6.763, 24.354], [0.018, 1.562, 22.421], [7.016, 2.808, 24.004], [0.491, 3.676, 14.794], [5.326, 0.36, 20.808], [8.765, 9.2, 24.414], [9.974, 8.313, 18.272], [8.853, 4.269, 19.185], [8.768, 0.147, 22.897], [-0.263, 0.292, 18.635], [7.014, 6.803, 22.4], [6.372, 1.646, 17.124], [4.144, 8.227, 16.954], [8.59, 8.448, 15.787], [0.914, 9.645, 17.496], [5.236, 3.267, 16.664], [10.165, 9.223, 13.303], [0.048, 6.381, 11.204], [1.493, 8.794, 14.297], [2.38, 10.075, 18.242], [6.355, 8.105, 13.477], [5.032, 8.236, 19.773], [4.661, 0.912, 18.241], [1.498, 8.083, 16.671], [2.712, 6.333, 18.694], [6.215, 10.187, 16.423], [5.409, 5.0, 16.196], [9.597, 5.476, 16.615], [6.999, 6.03, 13.322], [1.699, 8.132, 20.451], [7.325, 9.654, 14.601], [10.528, 5.283, 15.045], [4.535, 8.33, 12.114], [7.102, 0.392, 18.75], [6.192, 4.196, 14.435], [8.111, 0.038, 12.525], [1.692, 4.599, 18.938], [9.253, 5.675, 13.931]]}, "run_times": ["melt and quench of 2 cells with the learned potential PET-MAD, 64 runs (170 atoms): 2,051 to 5,493 s each on 4 vCPUs (AMD EPYC, Intel Xeon).", "r²SCAN relaxation, 128 runs (170 atoms): 131 to 1,350 s each on 16 vCPUs (AMD EPYC, Intel Xeon).", "HSE06 single point, 4 runs (170 atoms): 487 to 845 s each on 16 vCPUs (AMD EPYC, Intel Xeon)."]}